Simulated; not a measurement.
{"formula": "BaSrZnF6", "space_group": "P-31c", "property": "spin–orbit splittings at the band edges", "method": {"name": "r²SCAN with spin–orbit coupling", "program": "dft", "known_error": "In our tests on 11 semiconductors with no atom heavier than tellurium, r²SCAN's split-off energies were typically 5% under the measured ones (in Carrier and Wei, arXiv:cond-mat/0403409), while its gaps are usually too narrow, and its spin splittings have had only one test against measurement (Sakano et al., arXiv:1205.3005)."}, "notes": ["The bands, and so the gap, were made self-consistent with spin–orbit coupling, with no atom moved.", "The crystal has an inversion, which with time reversal keeps every level twofold, so no band's spins are split.", "The remaining notes are on the crystal's structure and ground state.", "The gap of a halide in r²SCAN is typically 25 to 35% too narrow, by our tests."], "structure": {"cell": {"a": 5.899, "c": 10.711}, "sites": [["Ba", "2b", 0, 0, 0], ["Sr", "2c", "1/3", "2/3", 0.25], ["Zn", "2d", "2/3", "1/3", 0.25], ["F", "12i", 0.0457, 0.3807, 0.6427]], "relaxed_in": "r²SCAN", "starting_structure": "a calculated one from the Alexandria database"}, "values": {"r²SCAN_gap_without_the_coupling_eV": 5.8, "r²SCAN_gap_with_the_coupling_eV": 5.78, "valence_top_at": "Γ", "conduction_bottom_at": "Γ", "valence_spin_splitting_meV": 0, "valence_spin_splitting_coefficient_α_eV_Å": 0, "conduction_spin_splitting_meV": 0, "conduction_spin_splitting_coefficient_α_eV_Å": 0}, "ground_state": {"method": "r²SCAN", "program": "dft", "energy_above_hull_meV_per_atom": 111, "magnetic_order": "none"}, "notes_on_the_results": {"notes": ["Without the coupling, neither edge is a threefold level that lies clear of the other bands, so no split-off energy is given."]}, "run_times": {"this_property": ["r²SCAN+SOC single point with band energies (18 atoms, 48 k-points, with a search for the band edges over many further k-points): 17 s on 16 vCPUs (AMD EPYC)."]}}